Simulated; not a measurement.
{"property": "migration barrier, by several methods", "host": "YOF", "host_structure": "rhombohedral", "defect": "interstitial C", "charge": -2, "unpaired_electrons": 0, "definition": "The highest point of the lowest path that was found on which the guest can travel without end in at least one direction, counted from the defect's lowest form (a form is a relaxed local minimum), at a fixed charge and spin. As for diffusion in equilibrium, the path needn't pass through that form, though a guest that starts there has to get out of it first. The guest may take a host atom's site while that atom stays beside it (within 3.3 Å for the lowest form, unless the path has a lower one, and about 4.7 Å on the way, or 0.3 Å more in the larger cell). It leaves out the energy to form the defect, and any trapping at others. That path is r²SCAN's, for travel within the (0 0 1) plane. A rough first look in r²SCAN tried the charges +4, +2, 0 and −2. This one was taken as the lowest of those over part of the gap. It needn't be the stable one at a given Fermi level.", "in_every_method": "The structures are r²SCAN's, in fixed supercells on the host's r²SCAN lattice, and the other methods' values are at those. A method shares the doubts of those that it builds on. There is no zero-point, thermal or spin–orbit term, and the two functionals have no added dispersion term. The values are for supercells with no spin polarisation, and a state with opposite moments on two parts of the defect can be lower. A charged cell has a uniform background, and no correction, which would nearly cancel in a barrier.", "check_against_measurements": "The only measured barriers of interstitials in oxides were of H, Li and He in TiO₂, SnO₂ and In₂O₃. The methods agreed far better with each other than with those. The search can miss a lower form or path, which no later method would mend, and a measured barrier can include trapping or be along a harder direction.", "methods": [{"method": "r²SCAN", "program": "dft", "how": "Plane-wave PAW DFT, on the host's r²SCAN lattice, with the supercell fixed and all atoms free. Forms were relaxed from many starts and joined by climbing-image elastic bands, in r²SCAN at 420 eV, in 96 sites with one mean-value k-point. The search then went on from its low forms and hops in 288 sites with the Γ point. In all it took 199 relaxations and 194 bands in r²SCAN. r²SCAN's barrier is from single points on the deciding structures, at 520 eV with one mean-value k-point. Those runs were made earlier, and aren't among the times below.", "known_error": "It missed 5 measured barriers in oxides by 0.42 eV on average (at worst 1.16 too low).", "doubts": ["Some of these results are doubtful; see the notes after them."], "barrier_eV": 2.53, "notes_on_the_results": {"doubts": ["At the highest saddle the closed shell isn't the lowest electronic state. With opposite spins free to part, and no net moment, a single point is lower in HSE06, at its own highest saddle in the smaller cell, by 0.25 eV. The barrier as calculated is the closed shell's, and so may be too high, though another hop, which wasn't tested, could limit its fall. That was in the earlier runs, in which HSE06 also relaxed the structures."]}}, {"method": "HSE06", "program": "dft", "how": "r²SCAN's value, plus the change from r²SCAN to HSE06 in self-consistent single points, in 96 sites at 520 eV with one mean-value k-point.", "known_error": "It missed 5 measured barriers in oxides by 0.44 eV on average (at worst 1.17 too low).", "barrier_eV": 2.47}, {"method": "RPA+ on r²SCAN's orbitals", "program": "dft", "how": "r²SCAN's value, plus the change from r²SCAN to exact exchange with random-phase correlation and a local short-range correction, evaluated once on r²SCAN's orbitals. That is for the whole cell of 96 sites at 500 eV, without the cores' correlation, at the one k-point (½, ½, 0).", "known_error": "It missed 5 measured barriers in oxides by 0.47 eV on average (at worst 1.16 too low). Another k-point moved its change by up to 0.24 eV in a test with a small gap, and by 0.03 or less in four others.", "barrier_eV": 2.57, "each_run_with_its_scf": ["23.4 minutes on 32 vCPUs, with 22 GiB", "33.5 minutes on 32 vCPUs, with 22 GiB"]}, {"method": "RPA+ on HSE06's orbitals", "program": "dft", "how": "HSE06's value, plus the change from HSE06 to exact exchange with random-phase correlation and a local short-range correction, evaluated once on HSE06's orbitals. That is for the whole cell of 96 sites at 500 eV, without the cores' correlation, at the one k-point (½, ½, 0).", "known_error": "It missed 5 measured barriers in oxides by 0.47 eV on average (at worst 1.16 too low). Other k-points moved its change by up to 0.05 eV in five hops in Si and Ge.", "barrier_eV": 2.56, "each_run_with_its_scf": ["32.8 minutes on 32 vCPUs, with 29 GiB", "30.5 minutes on 32 vCPUs, with 29 GiB"]}, {"method": "CCSD(T) embedded in RPA+", "program": "dft", "how": "The value in RPA+ on HSE06's orbitals, plus the change when coupled cluster with singles, doubles and perturbative triples replaces it for a region around the defect, in the same cell and at the same k-point. It keeps about 8 to 11 virtual natural orbitals for each occupied one, with an MP2 correction for more. The rest of the crystal stays in RPA+.", "known_error": "It missed 5 measured barriers in oxides by 0.46 eV on average (at worst 1.13 too low). A larger region or more virtual orbitals moved it by up to 0.03 eV in five simple closed-shell hops.", "why_null": "It wasn't run, since a region of whole shells, with all the nearest neighbours of the atoms that change, would have over about 48 occupied orbitals, the limit that was set for these machines' memory.", "barrier_eV": null}], "structures": {"about": "r²SCAN's places in the smaller cell, in Å, of the atoms near the change, at the minimum and then at the saddle, where like atoms are paired by nearness. The saddle needn't lie beside the minimum, so the arrows needn't show a single hop, and an atom's periodic image may be nearer to the guest than the place that is shown.", "unit_cell_ang": [[3.796, 0.0, 0.0], [-1.898, 3.288, 0.0], [0.0, 0.0, 18.905]], "supercell_ang": [[-7.593, -4.384, -6.302], [0.0, 8.767, -6.302], [7.593, -4.384, -6.302]], "atoms": ["C 0.00 0.00 0.00 → -0.12 1.27 0.04", "O 1.19 -0.69 0.50 → 0.50 -0.16 0.05", "F -0.04 2.32 -1.64 → 0.95 2.85 -2.04", "Y -0.07 -2.20 -0.55 → -0.02 -2.18 -0.55", "Y -0.03 0.02 2.27 → -0.06 0.21 2.13", "Y 1.87 1.16 -0.55 → 1.99 1.32 -0.58", "Y -1.85 1.07 -0.51 → -2.24 1.22 -0.51", "Y -0.06 2.22 -3.99 → -0.04 2.28 -3.99", "Y -0.06 4.41 -0.55 → 0.02 4.25 -0.53", "F -0.07 4.38 -2.94 → -0.18 4.60 -3.02", "F 1.86 1.15 -2.98 → 2.02 0.98 -2.98", "F 1.96 -1.13 -1.79 → 1.87 -1.26 -1.70", "O -0.16 -2.32 1.82 → -0.11 -2.13 1.68", "O 1.93 1.30 1.82 → 2.06 1.21 1.89", "O 1.85 3.40 0.01 → 2.04 3.49 0.15", "F -1.94 1.12 -2.96 → -1.88 1.31 -2.86", "O -1.95 3.33 0.02 → -2.01 3.38 -0.07", "O -2.00 1.16 1.78 → -2.22 1.11 1.79", "O 1.83 3.31 -4.57 → 1.85 3.33 -4.59", "O 1.85 -3.35 -0.01 → 1.84 -3.28 0.04", "O 3.82 0.07 -0.01 → 3.83 0.01 0.00", "F -2.03 -1.12 -1.64 → -1.86 -0.92 -1.43", "F 1.83 5.54 -1.61 → 1.87 5.52 -1.61", "F 1.82 -1.05 3.35 → 1.83 -1.08 3.32", "F 3.77 2.28 -1.63 → 3.87 2.33 -1.61", "Y 3.65 -2.11 -0.55 → 3.71 -2.14 -0.56", "Y 1.78 -3.23 2.25 → 1.79 -3.22 2.30", "Y 3.69 0.07 2.25 → 3.76 0.02 2.28", "O 3.70 -2.14 1.71 → 3.73 -2.17 1.72"]}, "run_times": ["r²SCAN single point, in the DFT code, 2 runs (97 atoms): 12 to 14 s each on 16 vCPUs (AMD EPYC).", "HSE06 single point, in the DFT code, 2 runs (97 atoms): 57 to 68 s each on 16 vCPUs (AMD EPYC).", "RPA+ single point on r²SCAN's orbitals, in the DFT code, 2 runs (97 atoms): 1,405 to 2,012 s each on 32 vCPUs (AMD EPYC).", "RPA+ single point on HSE06's orbitals, in the DFT code, 2 runs (97 atoms): 1,832 to 1,967 s each on 32 vCPUs (AMD EPYC)."]}